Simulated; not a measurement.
{"formula": "MgSiF6", "space_group": "R-3", "property": "Seebeck coefficient against doping and temperature", "of": {"carriers": "holes"}, "method": {"name": "Boltzmann equation at a constant relaxation time, on HSE06's bands with spin–orbit coupling, as our own script fitted them to its levels and r²SCAN's", "program": "The DFT code and BoltzTraP2 26.3.1", "known_error": "In our only tests with gaps over 1 eV in r²SCAN, on three oxides and TiCoSb, whose gaps reach 2.2 eV, it fell short of all 14 measured coefficients, typically by a third."}, "notes": ["BoltzTraP2 interpolated the bands from 128 k-points that symmetry leaves distinct, and misses further points near the edges by about 1 meV.", "Each mass is that of one parabolic band with as many holes and the same conductivity or Seebeck coefficient.", "The values without an axis are for grains of all orientations side by side.", "While one sign of carrier conducts, the coefficient depends on how the relaxation time changes with energy, and not on its length. The second set of values has scattering in proportion to the density of states, which in doped crystals missed measurements by more, nearly always falling short, and sometimes had the wrong sign.", "Doping only moves the Fermi level in the static crystal's bands, which is crude at 10²¹ per cm³. Phonon drag and polarons are left out, and whether the crystal can be so doped or so heated isn't calculated.", "The remaining notes are on the crystal's structure and ground state.", "The gap of a halide in r²SCAN is typically 25 to 35% too narrow, by our tests."], "caution": "Some of these results are doubtful; see the notes after them.", "structure": {"cell": {"a": 4.945, "c": 12.714}, "sites": [["Mg", "3a", 0, 0, 0], ["Si", "3b", 0, 0, 0.5], ["F", "18f", 0.0287, 0.4235, 0.2434]], "relaxed_in": "r²SCAN", "starting_structure": "a calculated one, made by putting other elements into a structure from the Materials Project or the Crystallography Open Database and relaxing it with the learned potential PET-OMat"}, "values": {"net_doping_per_cm3": [1e+18, 1e+19, 1e+20, 1e+21], "seebeck_coefficient_microvolt_per_K": {"300 K": [855, 657, 459, 266], "600 K": [912, 713, 515, 316], "900 K": [934, 736, 538, 339]}, "seebeck_coefficient_with_scattering_by_density_of_states_microvolt_per_K": {"300 K": [770, 572, 375, 194], "600 K": [877, 678, 480, 285], "900 K": [919, 721, 523, 325]}, "seebeck_coefficient_by_axis_microvolt_per_K": {"a": {"300 K": [876, 677, 480, 285], "600 K": [921, 722, 524, 325], "900 K": [940, 742, 544, 345]}, "c": {"300 K": [831, 632, 435, 242], "600 K": [897, 698, 500, 302], "900 K": [924, 726, 528, 329]}}, "conductivity_over_relaxation_time_1e18_per_ohm_m_s": {"300 K": [0.0027, 0.027, 0.27, 2.7], "600 K": [0.0021, 0.021, 0.21, 2.1], "900 K": [0.0017, 0.017, 0.17, 1.7]}, "conductivity_over_relaxation_time_by_axis_1e18_per_ohm_m_s": {"a": {"300 K": [0.0022, 0.022, 0.22, 2.3], "600 K": [0.0019, 0.019, 0.19, 1.9], "900 K": [0.0016, 0.016, 0.16, 1.6]}, "c": {"300 K": [0.0038, 0.038, 0.38, 3.6], "600 K": [0.0025, 0.025, 0.25, 2.4], "900 K": [0.0019, 0.019, 0.19, 1.8]}}, "fermi_level_below_the_valence_band_top_eV": {"300 K": [-0.19, -0.13, -0.07, 0.0], "600 K": [-0.44, -0.32, -0.2, -0.08], "900 K": [-0.7, -0.52, -0.35, -0.16]}, "conductivity_mass_in_electron_masses": {"300 K": [10, 10, 10, 10], "600 K": [13, 13, 13, 13], "900 K": [17, 17, 17, 17]}, "seebeck_mass_in_electron_masses": {"300 K": [16, 16, 16, 17], "600 K": [13, 13, 13, 12], "900 K": [10, 10, 10, 10]}, "highest_power_factor_over_relaxation_time_1e10_W_per_m_K2_s": {"300 K": 19, "600 K": 21, "900 K": 19}, "doping_at_that_power_factor_per_cm3": {"300 K": 1e+21, "600 K": 1e+21, "900 K": 1e+21}, "seebeck_coefficient_at_that_power_factor_microvolt_per_K": {"300 K": 266, "600 K": 316, "900 K": 339}, "gap_of_these_bands_eV": 10.39}, "ground_state": {"method": "r²SCAN", "program": "dft", "energy_above_hull_meV_per_atom": 0, "magnetic_order": "none"}, "notes_on_the_results": {"notes": ["The holes are so heavy that they may hop rather than move in bands, which the calculation assumes.", "The bands are r²SCAN's, corrected by a fit to HSE06's own levels at 62 k-points. Near the edges the fit misses a point that is left out of it by about 2 meV, on average.", "The bands have a gap of 10.39 eV, against a gap of 8.94 eV in r²SCAN with spin–orbit coupling.", "Within 0.3 eV of their top, the valence bands have maxima at Γ (one valley), at Γ (one valley, 0.03 eV lower) and at a point near k = (0.24, 0.22, 0.02) (2 valleys, 0.25 eV lower). Here k is in the reciprocal axes of the conventional cell. Valleys with a barrier of under 15 meV between them count as one.", "The highest power factor is sought among the dopings of 10¹⁷ to 10²¹ per cm³ that give the coefficient the carriers' own sign, and leave the Fermi level within 0.5 eV of the gap. At 300, 600 and 900 K it is still rising at one of those limits."]}, "run_times": {"this_property": ["r²SCAN+SOC single point with band energies, 3 runs (8 atoms, 100 k-points): from 4 s (bands at 74 k-points) to 9 s (bands at 27 k-points) on 16 vCPUs, summing to 18 s.", "r²SCAN+SOC single point with band energies (8 atoms, 100 k-points, bands at 14 k-points): 16 s on 4 vCPUs (Intel Xeon).", "Gaussian-process model of a hybrid's correction to the bands, 3 runs: 1 to 2 s each on 4 vCPUs (AMD EPYC), summing to 5 s.", "HSE06+SOC single point with band energies, 2 runs (8 atoms, 4×4×4 k-mesh, light settings): 28 s (bands at 20 k-points) and 73 s (bands at 28 k-points) on 16 vCPUs.", "BoltzTraP2, band interpolation and Boltzmann transport (8 atoms, 10 bands, 128 irreducible k-points): 10 s on 4 vCPUs (AMD EPYC).", "BoltzTraP2, band interpolation and search for valleys (8 atoms, 10 bands, 128 irreducible k-points): 4 s on 4 vCPUs (AMD EPYC).", "Together these used 34 vCPU-minutes."]}}